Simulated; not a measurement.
{"formula": "PtAl", "space_group": "P2_13", "property": "core-level shift in X-ray photoemission", "of": {"line": "Al 2p", "reference": "aluminium, in space group 225"}, "method": {"name": "r²SCAN without spin–orbit coupling, with a core electron lifted to the Fermi level on one atom in a supercell of 32 atoms, and the valence electrons relaxed (ΔSCF). Our own script subtracts the reference crystal's result", "program": "VASP 6.6.1", "known_error": "In our tests on 43 lines of metals it missed the measured shifts by 0.3 eV on average, and Pd's and Pt's in intermetallics were about 0.6 too high."}, "notes": ["A positive shift is a higher binding energy than the reference's. The initial-state part is from the level's depth in the ground state, and the screening part is positive where the hole is screened less well than in the reference. Satellites, vibrations and surfaces are left out.", "The level's depth is from the crystal's own cell, and the screening part from two runs of the supercell with the same settings, with the hole and without. There the hole's atom is a species of its own, and the others may have softer PAW files.", "The reference was calculated at its measured structure."], "caution": "Some of these results are doubtful; see the notes after them.", "structure": {"cell": {"a": 4.879}, "sites": [["Pt", "4a", 0.0951, 0.0951, 0.0951], ["Al", "4a", 0.4059, 0.4059, 0.4059]], "relaxed_in": "r²SCAN", "starting_structure": "a calculated one from the Materials Project"}, "values": {"binding_energy_from_the_fermi_level_eV": 72.91, "binding_energy_shift_eV": 0.21, "initial_state_part_eV": -0.33, "screening_part_eV": 0.54, "counted_from": "the Fermi level", "reference_counted_from": "the Fermi level"}, "ground_state": {"method": "r²SCAN", "program": "our DFT code", "energy_above_hull_meV_per_atom": 0, "magnetic_order": "none"}, "notes_on_the_results": {"notes": ["The supercell has few carriers with which to screen the hole, and its Fermi level rises by 0.3 eV, so the energy may be too high by up to that much.", "The remaining notes are on the crystal's structure and ground state.", "Learned potentials relaxed some other structures of this formula and put them higher, and DFT didn't calculate them, so one may still be lower.", "Spin–orbit coupling takes the ground state's density of states at the Fermi level from 0.14 to 0.17 per eV per atom."]}, "run_times": {"this_property": ["VASP, r²SCAN ground state with its core levels, 2 runs: 12 s (1 atom, 23×23×23 k-mesh) and 30 s (8 atoms, 686 k-points) on 16 vCPUs (AMD EPYC).", "VASP, r²SCAN ΔSCF core-level binding energy from a ground state and a core-hole run, 2 runs (4×4×4 k-mesh): 77 s (27 atoms) and 1.9 min (32 atoms) on 16 vCPUs (AMD EPYC).", "Together these used 61 vCPU-minutes.", "Its runs, timed or not, include those on its reference."]}}